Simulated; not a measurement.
{"formula": "SrSi", "space_group": "Cmcm", "property": "electric field gradients and quadrupole couplings", "method": {"name": "r²SCAN", "program": "dft", "known_error": "In our tests on 74 crystals, 83 quadrupole couplings of various elements lay typically 10% from the measured ones, and within 25% four times in five, though small ones can be far off."}, "notes": ["The gradients are for atoms at rest. Vzz is the tensor's principal value of largest size. A coupling is the size of eQVzz/h, for the isotope's tabulated quadrupole moment Q (Stone, IAEA, INDC(NDS)-0833, 2021)."], "caution": "Some of these results are doubtful; see the notes after them.", "structure": {"cell": {"a": 4.825, "b": 11.32, "c": 4.054}, "sites": [["Sr", "4c", 0, 0.1385, 0.25], ["Si", "4c", 0, 0.4363, 0.25]], "relaxed_in": "r²SCAN", "starting_structure": "a measured one from the Crystallography Open Database"}, "values": {"sites": {"Sr": {"Vzz_1e21_V_per_m2": -1.54, "asymmetry": 0.71, "Vzz_axis": "along c", "isotope": "87Sr", "quadrupole_coupling_size_MHz": 11.4, "highest_NQR_line_MHz": 1.81}, "Si": {"Vzz_1e21_V_per_m2": -3.53, "asymmetry": 0.9}}}, "ground_state": {"method": "r²SCAN", "program": "dft", "energy_above_hull_meV_per_atom": 0, "magnetic_order": "none"}, "notes_on_the_results": {"notes": ["At Si, a coarser mesh of k-points may change the gradient by up to a quarter, or by 0.04 × 10²¹ V/m² where it is small.", "Where the asymmetry is near 1, Vzz's sign and axis say little."]}, "run_times": {"this_property": ["r²SCAN single point with electric field gradients, 2 runs (4 atoms): 4 s (3,672 k-points) and 9 s (9,000 k-points) on 16 vCPUs (AMD EPYC)."]}}